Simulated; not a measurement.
{"formula": "Zr5Pt3", "space_group": "P6_3/mcm", "property": "Bader charges", "method": {"name": "r²SCAN, with Bader's analysis of the density", "program": "our DFT code", "known_error": "In our tests on over 100 crystals, our DFT code's and VASP's mean charges of an element differed by 0.01 e in the median, and by about 0.3 e at most, in perchlorates, where our DFT code's match a calculation with all the electrons."}, "notes": ["Sites are numbered by element in the order of the structure's list, and are given only where an element's atoms differ by 0.05 e or more.", "A Bader charge is not an oxidation state: in a salt it's usually smaller, and in an alloy it also counts how the atoms share the space.", "Our own script averages the atoms' charges, and gives any maximum of the density on a bond between two like atoms of a non-metal or metalloid to those atoms.", "Electrons between the atoms, as in an electride, count as an atom's unless the density has a maximum there.", "The values leave out spin–orbit coupling."], "values": {"mean_charges_e": {"Zr": 1.41, "Pt": -2.36}, "charges_of_unlike_sites_e": {"Zr1": 1.34, "Zr2": 1.46}, "mean_basin_volumes_Å3": {"Zr": 15.4, "Pt": 27.3}}, "structure": {"cell": {"a": 8.274, "c": 5.371}, "sites": [["Zr", "4d", "1/3", "2/3", 0], ["Zr", "6g", 0.2468, 0, 0.25], ["Pt", "6g", 0.6039, 0, 0.25]], "relaxed_in": "r²SCAN", "starting_structure": "a calculated one from the Materials Project"}, "ground_state": {"method": "r²SCAN", "program": "our DFT code", "energy_above_hull_meV_per_atom": 16, "magnetic_order": "none"}, "run_times": {"this_property": ["Our DFT code, r²SCAN single point with Bader charges (16 atoms, 324 k-points): 81 s on 4 vCPUs (Intel Xeon)."]}}